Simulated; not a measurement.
{"formula": "PdAuGa3", "space_group": "Immm", "property": "orbital make-up of the electronic states", "method": {"name": "r²SCAN, with Löwdin's projections of the states", "program": "our DFT code", "known_error": "In our tests on 61 crystals, our DFT code and VASP agreed within 0.05 eV on a centre and 1 point on a share nine times in ten, but another choice of orbitals often changes a share by 10 to 60% of itself, and typically moves a centre by 0.1 eV, or by 0.3 for an early metal's d and 0.7 for a metal's p."}, "notes": ["Our DFT code projects the states on free atoms' orbitals, made orthogonal by Löwdin's method, and our own script averages over energy, so counts and shares are approximate.", "A shell's centre is the mean energy of the middle 80% of its filled states, over all its element's atoms, and its marks are the means around their 10% and 90% points. Its count includes its share of the bonds, so a formally empty shell has one too.", "Energies are from the Fermi level, and states are counted down to −12 eV, or −17 for Ga 4s and Ga 4p. A shell may have gaps between its marks, so its centre is a mean and needn't be a level. Weight in a distant band can pull a mark far out, and the centre too.", "Densities of states are of both spins, and are converged to about 5%, except beside narrow peaks and in dips. Those at the Fermi level are averaged over about 0.1 eV, so beside a steep edge they take in its tail.", "The rest of the states lies in shells that aren't named, such as most elements' outer s, or in no orbital, as between the atoms. Most metals' empty p shells aren't projected on, so their neighbours' counts and shares take in part of that weight.", "These states are calculated without spin–orbit coupling, which would split Au 5d."], "values": {"filled_shells": {"Pd 4d": {"electrons_per_atom": 9.2, "centre_eV": -3.95, "lower_mark_eV": -5.8, "upper_mark_eV": -2.4}, "Au 5d": {"electrons_per_atom": 9.5, "centre_eV": -5.32, "lower_mark_eV": -6.7, "upper_mark_eV": -3.6}, "Ga 4s": {"electrons_per_atom": 1.2, "centre_eV": -6.29, "lower_mark_eV": -9.9, "upper_mark_eV": -1.2}, "Ga 4p": {"electrons_per_atom": 2.0, "centre_eV": -4.19, "lower_mark_eV": -8.7, "upper_mark_eV": -0.8}}, "states_at_the_fermi_level_per_eV_per_atom": 0.31, "mean_states_per_eV_per_atom_in_ranges_from_the_fermi_level": {"−1.5 to 0 eV": 0.31, "−0.3 to 0 eV": 0.29, "0 to 0.3 eV": 0.32, "0 to 1.5 eV": 0.31}, "shares_at_the_fermi_level_percent": {"Ga 4p": 56, "Ga 4s": 18, "Pd 4d": 10, "Au 5d": 5, "the rest": 11}, "states_at_the_fermi_level_per_eV_per_atom_of_its_element": {"Pd 4d": 0.15, "Au 5d": 0.08, "Ga 4s": 0.093, "Ga 4p": 0.29}}, "structure": {"cell": {"a": 3.938, "b": 7.76, "c": 11.123}, "sites": [["Pd", "4i", 0, 0, 0.2276], ["Au", "4g", 0, 0.192, 0], ["Ga", "4j", 0.5, 0, 0.3791], ["Ga", "8l", 0, 0.2912, 0.3454]], "relaxed_in": "r²SCAN", "starting_structure": "a calculated one from the Alexandria database"}, "ground_state": {"method": "r²SCAN", "program": "our DFT code", "energy_above_hull_meV_per_atom": 67, "magnetic_order": "none"}, "notes_on_the_results": {"notes": ["Within 1.5 eV of the Fermi level the density of states, per eV and atom and averaged over about 0.1 eV, is highest (0.39) at the lower end of that range. Within 1.5 eV of the Fermi level it is lowest (0.27) at −0.65 eV."]}, "run_times": {"this_property": ["Our DFT code, r²SCAN single point with density of states (10 atoms, 10×10×10 k-mesh, 19×19×19 k-mesh for the density of states): 60 s on 16 vCPUs (AMD EPYC)."]}}